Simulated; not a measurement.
{"formula": "SrAu", "space_group": "Cmcm", "property": "Bader charges", "method": {"name": "r²SCAN, with Bader's analysis of the density", "program": "our DFT code", "known_error": "In our tests on over 100 crystals, our DFT code's and VASP's mean charges of an element differed by 0.01 e in the median, and by about 0.3 e at most, in perchlorates, where our DFT code's match a calculation with all the electrons."}, "notes": ["A Bader charge is not an oxidation state: in a salt it's usually smaller, and in an alloy it also counts how the atoms share the space.", "Our own script averages the atoms' charges, and gives any maximum of the density on a bond between two like atoms of a non-metal or metalloid to those atoms.", "Electrons between the atoms, as in an electride, count as an atom's unless the density has a maximum there.", "The values leave out spin–orbit coupling."], "structure": {"cell": {"a": 4.309, "b": 11.587, "c": 4.721}, "sites": [["Sr", "4c", 0, 0.1385, 0.25], ["Au", "4c", 0, 0.4229, 0.25]], "relaxed_in": "r²SCAN", "starting_structure": "a calculated one from the Alexandria database"}, "values": {"mean_charges_e": {"Sr": 1.36, "Au": -1.36}, "mean_basin_volumes_Å3": {"Sr": 21.1, "Au": 37.9}}, "ground_state": {"method": "r²SCAN", "program": "our DFT code", "energy_above_hull_meV_per_atom": 0, "magnetic_order": "none"}, "run_times": {"this_property": ["Our DFT code, r²SCAN single point with Bader charges (4 atoms, 1,920 k-points): 28 s on 4 vCPUs (AMD EPYC)."]}}